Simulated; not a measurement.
{"formula": "NbSe2", "space_group": "R3m", "property": "orbital make-up of the electronic states", "method": {"name": "r²SCAN+rVV10, with Löwdin's projections of the states", "program": "our DFT code", "known_error": "In our tests on 61 crystals, our DFT code and VASP agreed within 0.05 eV on a centre and 1 point on a share nine times in ten, but another choice of orbitals often changes a share by 10 to 60% of itself, and typically moves a centre by 0.1 eV, or by 0.3 for an early metal's d and 0.7 for a metal's p."}, "notes": ["Our DFT code projects the states on free atoms' orbitals, made orthogonal by Löwdin's method, and our own script averages over energy, so counts and shares are approximate.", "A shell's centre is the mean energy of the middle 80% of its filled states, over all its element's atoms, and its marks are the means around their 10% and 90% points. Its count includes its share of the bonds, so a formally empty shell has one too.", "Energies are from the Fermi level, and states are counted down to −17 eV. A shell may have gaps between its marks, so its centre is a mean and needn't be a level. Weight in a distant band can pull a mark far out, and the centre too.", "Densities of states are of both spins, and are converged to about 5%, except beside narrow peaks and in dips. Those at the Fermi level are averaged over about 0.1 eV, so beside a steep edge they take in its tail.", "The rest of the states lies in shells that aren't named, such as most elements' outer s, or in no orbital, as between the atoms. Most metals' empty p shells aren't projected on, so their neighbours' counts and shares take in part of that weight.", "These states are calculated without spin–orbit coupling, which would split Se 4p.", "The remaining notes are on the crystal's structure and ground state.", "r²SCAN+rVV10 can give a metal moments that are too large, or that the real one lacks, and can choose the wrong order."], "caution": "The crystal's structure or ground state is in some doubt; see the notes after the results.", "structure": {"cell": {"a": 3.473, "c": 19.383}, "sites": [["Nb", "3a", 0, 0, 0], ["Se", "3a", 0, 0, 0.2474], ["Se", "3a", 0, 0, 0.4196]], "relaxed_in": "r²SCAN+rVV10", "starting_structure": "a calculated one from the Alexandria database"}, "values": {"filled_shells": {"Nb 4d": {"electrons_per_atom": 4.1, "centre_eV": null, "lower_mark_eV": null, "upper_mark_eV": -0.7}, "Se 4p": {"electrons_per_atom": 4.3, "centre_eV": -3.04, "lower_mark_eV": -5.0, "upper_mark_eV": -1.3}}, "states_at_the_fermi_level_per_eV_per_atom": 0.36, "mean_states_per_eV_per_atom_in_ranges_from_the_fermi_level": {"−1.5 to 0 eV": 0.49, "−0.3 to 0 eV": 0.16, "0 to 0.3 eV": 0.63, "0 to 1.5 eV": 0.23}, "shares_at_the_fermi_level_percent": {"Nb 4d": 75, "Se 4p": 19, "the rest": 6}, "states_at_the_fermi_level_per_eV_per_atom_of_its_element": {"Nb 4d": 0.81, "Se 4p": 0.1}}, "ground_state": {"method": "r²SCAN+rVV10", "program": "our DFT code", "energy_above_hull_meV_per_atom": 0, "magnetic_order": "ferromagnetic", "kind_of_order_is_decided_in_this_method": false}, "notes_on_the_results": {"notes": ["Part of Nb 4d lies far down, among the s bands, which pull its lower mark down to −8.2 eV, and can pull its centre too, which comes out at −2.94 eV, so neither is given as a value.", "Within 1.5 eV of the Fermi level the density of states, per eV and atom and averaged over about 0.1 eV, is highest (1.09) at the lower end of that range. Within 1.5 eV of the Fermi level it is lowest (0.030) at +1.15 eV.", "The remaining notes are on the crystal's structure and ground state.", "The crystal's relaxation began in space group Fmm2 with 3 atoms in the primitive cell, and didn't keep that symmetry, though it ended within 0.03 Å of some that it had lacked.", "The magnetic order is undecided, since the lowest states are too close to rank with confidence."]}, "run_times": {"this_property": ["Our DFT code, r²SCAN+rVV10 single point with density of states (12 atoms, 200 k-points, 1,197-point k-mesh for the density of states, spin-polarised): 3.7 min on 16 vCPUs (AMD EPYC)."]}}